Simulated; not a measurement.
{"subject": "Diffusion of one Mo adatom on Cu(111) with Al in a quarter of its top layer", "series": ["Adatoms on Cu(111) with Al in a quarter of its top layer, in which the adatom changes", "Mo adatoms on Cu(111), with a solute in a quarter of its top layer, in which the solute changes"], "substrate": "The cell has Al₄Cu₆₀ and one adatom, in 10.07 × 10.07 Å at 60°, and is 21.7 Å high. It was cut from the fcc crystal (a = 3.561 Å in r²SCAN+rVV10), with close-packed rows along x, and its lowest 32 atoms are held. The added element's arrangement is a chosen model, p(2×2), and wasn't compared with others, such as mixed, clustered or misfitted ones. The clean slab was relaxed in each semilocal method, also from one random shake, which found nothing lower by over 0.02 eV. No other reconstruction was tried, whatever the real face does.", "method": {"r²SCAN+rVV10": "Plane-wave PAW in the DFT code, with a cutoff of 450 eV (the middle of a smooth one), 3 × 3 k-points centred on Γ, Gaussian smearing of 0.15 eV extrapolated to zero, and a dipole correction. Spin is collinear, with a free moment. Each site and saddle is converged to 0.03 eV/Å on DFT's own forces, and each saddle's DFT curvature along its path is negative or nearly zero, unless a doubt says otherwise. Forces had an SCF tolerance of 1e-6 eV an atom, which is looser than the default. Each energy had the default, and the program's search for lower electronic states.", "PBEsol": "Converged in the same way at its own lattice constant (+0.1%), with a cutoff of 420 eV. Its points began at r²SCAN+rVV10's, and it had no search of its own for other sites or paths.", "RPBE": "Converged in the same way at its own lattice constant (+3.2%), with a cutoff of 420 eV. Its points began at r²SCAN+rVV10's, and it had no search of its own for other sites or paths.", "search": "The learned potential PET-MAD-S v1.6.0 and then PET-OMat-S v1.0.0, corrected to this case's 22 r²SCAN+rVV10 points, proposed the structures. From 10 unlike places it found 2 sites and traced 1 path between sites, and 5 exchanges with one surface atom, of which DFT followed the lowest if it came within about 0.6 eV of the hops. Every energy here is DFT's, but which sites a saddle joins, and the stability of each point in other directions, rest on that corrected potential. An exchange that DFT didn't follow can still end far below the adatom's lowest site.", "left_out": "The energies have no zero-point or thermal part, and no spin–orbit coupling. The cell is neutral, and the surface has no defects but those named."}, "known_errors": ["No measurement on a strained, capped, alloyed or partly covered metal was compared. Against 87 measured barriers on flat faces, mostly of metals, r²SCAN+rVV10's median error is 26% (0.08 eV), more often too high than too low, which misses our mark of 20%. Between cases that share an adatom or a substrate and differ by over 0.1 eV, it has the right order in 169 of 186 pairs, with a mean error of 47% of the mean difference. The measurements have errors too, and those of different laboratories sometimes differ severalfold. On the 67 that all three have, the median errors are 25% in r²SCAN+rVV10, 26% in PBEsol and 19% in RPBE.", "Against 26 measured adsorption energies of metal atoms, nearly all on metals, r²SCAN+rVV10's median error is 26% (0.53 eV; always guessing the measured median gives 15%), and it binds too strongly in 21. That misses our mark of 10%.", "A harder search from other starts, begun on another potential, was made for 24 random cases of this sort. It changed none of 31 barriers by over 0.03 eV, and 2 more had a value in only one of the searches. Rearranged structures are only met by chance, and it met one over 0.1 eV below the usual search's lowest in 1 of those cases. In one its lowest site was 1.6 eV (20%) higher.", "In 15 random cases on flat metals, two more layers with a finer k-mesh and more vacuum changed barriers by a mean of 0.01 eV (2% of their mean size) and at most 0.03 eV, and adsorption energies by a mean of 0.04 eV (1% or less of their mean size) and at most 0.14 eV. In 1 case the larger cell gave no barrier. In one more the two cells' lowest sites were unlike structures, 2.8 eV apart.", "In 11 random cases on flat metals, a wider cell changed barriers by a mean of 0.01 eV (3% of their mean size) and at most 0.07 eV, and adsorption energies by a mean of 0.04 eV (1% of their mean size) and at most 0.11 eV. In one more the two cells' lowest sites were unlike structures, 1.1 eV apart."], "meanings": "An adsorption energy is from the clean slab and the free atom, and is negative where the atom binds. A barrier for hopping is the highest saddle on the lowest route that was found from the adatom's lowest site to a copy of it, less that site's energy. A structure counts as rearranged, and not as a site, if an atom of the slab has left its place, or if the adatom lies over 2 Å below where it would touch the slab from above (by covalent radii).", "energies_eV": {"barrier for hopping, in the easiest direction": {"r²SCAN+rVV10": 0.174, "PBEsol": 0.204, "RPBE": 0.052}, "adsorption energy": {"r²SCAN+rVV10": -2.625, "PBEsol": -3.083, "RPBE": -2.121}}, "agreement_between_methods": ["The barrier for hopping spans 0.152 eV among these 3 methods, or 106% of their mean size.", "The adsorption energy spans 0.962 eV among these 3 methods, or 37% of their mean size.", "They agree on the sign of each energy that more than one of them gives."], "rates_per_second": {"about": "At 25, 100, 250 and 400 °C, for crossing one copy of that saddle from the site that its barrier counts from, by transition-state theory with no tunnelling or recrossing. Every method takes r²SCAN+rVV10's prefactors, which treat the adatom alone, on a held slab, as a quantum harmonic oscillator. The prefactors haven't been checked against measurements, and an error of 0.1 eV in a barrier changes a rate 49-fold at 25 °C and 5.6-fold at 400 °C.", "hopping, in the easiest direction": {"prefactor": "1.3e12, 1.3e12, 1.3e12, 1.3e12 (from vibrations of 1.7, 1.7 and 4.2 THz at the site, and 2.2 and 4.3 THz across the saddle)", "note": "The barrier is under 3 kT from 25 °C in RPBE, and from 400 °C in r²SCAN+rVV10. The motion is then no longer by separate hops, and the rate is only a scale.", "r²SCAN+rVV10": "1.5e9, 5.7e9, 2.7e10, 6.4e10", "PBEsol": "4.5e8, 2.2e9, 1.4e10, 3.8e10", "RPBE": "1.7e11, 2.5e11, 4.0e11, 5.2e11", "fastest_over_slowest": "3.7e2, 1.1e2, 29, 14"}}, "routes_in_r²SCAN+rVV10": {"barrier for hopping, in the easiest direction": "Routes of this height span the whole plane. On the corrected potential one of them has 2 moves, of 2.9 and 2.9 Å, and advances by (2.5, 4.4) Å."}, "sites_and_saddles_in_r²SCAN+rVV10": {"lowest site": {"place": "an fcc hollow (above no atom of the second layer)", "nearest_neighbours_A": "2 Cu at 2.57, 1 Cu at 2.58", "height_over_the_clean_slab's_outermost_atom_A": 1.91, "most_displaced_atom_of_the_slab": "Al, by 0.07 Å", "adatom's_Bader_charge_e": 0.4, "adatom's_Hirshfeld_moment_muB": 4.02, "cell's_moment_muB": 3.27, "change_in_the_work_function_eV": -0.8, "atoms_around_the_adatom_A": "Mo 0.00 0.00 0.00; Cu 1.30 -0.72 -2.09; Cu -1.30 -0.72 -2.09; Cu 0.00 1.52 -2.08; Al 0.00 -2.86 -1.84; Al 2.50 1.47 -1.85; Al -2.51 1.47 -1.85"}, "saddle of the hop": {"energy_over_the_lowest_site_eV": 0.174, "place": "0.4 Å from a bridge", "nearest_neighbours_A": "1 Cu at 2.46, 1 Al at 2.66, 1 Cu at 2.92", "height_over_the_clean_slab's_outermost_atom_A": 1.97, "most_displaced_atom_of_the_slab": "Cu, by 0.19 Å", "adatom's_Bader_charge_e": 0.16, "adatom's_Hirshfeld_moment_muB": 4.07, "cell's_moment_muB": 3.35, "change_in_the_work_function_eV": -0.86, "adatom's_rough_share_of_the_motion_along_the_path": 0.96, "atoms_around_the_adatom_A": "Mo 0.00 0.00 0.00; Cu 0.51 0.80 -2.27; Al -0.83 -1.51 -2.03; Cu -2.02 0.70 -1.99; Cu 1.69 -1.44 -2.00; Cu -0.80 2.90 -2.06; Cu 2.98 0.71 -2.06; Al 1.72 2.91 -1.95"}, "other site 1": {"energy_over_the_lowest_site_eV": 0.001, "place": "an hcp hollow (above an atom of the second layer)", "nearest_neighbours_A": "3 Cu at 2.58", "height_over_the_clean_slab's_outermost_atom_A": 1.94, "most_displaced_atom_of_the_slab": "Al, by 0.06 Å", "adatom's_Bader_charge_e": 0.4, "adatom's_Hirshfeld_moment_muB": 4.06, "cell's_moment_muB": 3.34, "change_in_the_work_function_eV": -0.84, "atoms_around_the_adatom_A": "Mo 0.00 0.00 0.00; Cu 0.00 -1.49 -2.11; Cu -1.29 0.75 -2.11; Cu 1.29 0.75 -2.11; Al -2.50 -1.44 -1.88; Al 2.51 -1.44 -1.88; Al 0.00 2.90 -1.89; Cu 0.00 0.00 -4.16"}}, "clean_surface": {"work_function_eV": {"r²SCAN+rVV10": 4.86, "PBEsol": 4.82, "RPBE": 4.56}, "top_layer's_d_band_centre_from_the_Fermi_level_eV": {"r²SCAN+rVV10": {"Cu": -2.85}}}, "free_atom": {"moment_muB": {"r²SCAN+rVV10": 6.0, "PBEsol": 6.0, "RPBE": 6.0}}, "run_times": ["r²SCAN+rVV10 relaxation of a bulk metal in the DFT code (1 atoms): 8 s on 8 vCPUs (AMD EPYC).", "r²SCAN+rVV10 relaxation of a clean slab (64 atoms): 262 s on 16 vCPUs (AMD EPYC).", "search for sites and paths on the learned potential PET-MAD-S v1.6.0 (65 atoms): 567 s on 8 vCPUs (AMD EPYC).", "r²SCAN+rVV10 single points that steer the search in the DFT code, 9 runs (65 atoms): 105 to 266 s each on 16 vCPUs (AMD EPYC, Intel Xeon).", "search for sites and paths on the learned potential PET-OMat-S v1.0.0, corrected to the DFT points so far, 4 runs (65 atoms): 70 to 206 s each on 8 vCPUs (AMD EPYC, Intel Xeon).", "r²SCAN+rVV10 points that settle a minimum, and its search for lower states, in the DFT code, 3 runs (65 atoms): 260 to 295 s each on 16 vCPUs (AMD EPYC, Intel Xeon).", "r²SCAN+rVV10 points that settle a saddle, and its search for lower states, in the DFT code (65 atoms): 280 s on 16 vCPUs (AMD EPYC).", "r²SCAN+rVV10 single point of a clean slab, with the search for lower states, in the DFT code (64 atoms): 250 s on 16 vCPUs (AMD EPYC).", "r²SCAN+rVV10 states of a free atom in the DFT code (1 atoms): 25 s on 8 vCPUs (AMD EPYC).", "r²SCAN+rVV10 single points for the adatom's vibrations in the DFT code, 2 runs (65 atoms): 355 to 643 s each on 16 vCPUs (AMD EPYC, AMD EPYC 9755).", "PBEsol relaxation of a bulk metal in the DFT code (1 atoms): 7 s on 8 vCPUs (AMD EPYC).", "PBEsol relaxation of a clean slab, 2 runs (64 atoms): 14 to 138 s each on 16 vCPUs (AMD EPYC).", "PBEsol single point of a clean slab, with the search for lower states, in the DFT code (64 atoms): 131 s on 16 vCPUs (AMD EPYC).", "PBEsol states of a free atom in the DFT code (1 atoms): 10 s on 8 vCPUs (AMD EPYC).", "PBEsol points that settle a minimum, and its search for lower states, in the DFT code, 2 runs (65 atoms): 169 to 1,009 s each on 16 vCPUs (AMD EPYC, Intel Xeon).", "PBEsol points that settle a saddle, and its search for lower states, in the DFT code (65 atoms): 216 s on 16 vCPUs (AMD EPYC).", "RPBE relaxation of a bulk metal in the DFT code (1 atoms): 6 s on 8 vCPUs (AMD EPYC).", "RPBE relaxation of a clean slab, 2 runs (64 atoms): 16 to 191 s each on 16 vCPUs (AMD EPYC).", "RPBE single point of a clean slab, with the search for lower states, in the DFT code (64 atoms): 143 s on 16 vCPUs (AMD EPYC).", "RPBE states of a free atom in the DFT code (1 atoms): 9 s on 8 vCPUs (AMD EPYC).", "RPBE points that settle a minimum, and its search for lower states, in the DFT code, 2 runs (65 atoms): 155 to 185 s each on 16 vCPUs (AMD EPYC).", "RPBE points that settle a saddle, and its search for lower states, in the DFT code (65 atoms): 956 s on 16 vCPUs (Intel Xeon)."]}